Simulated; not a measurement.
{"series": "insertion in a surface bond, as the crystal changes (reaction: InCH₃(g) + H* → InH(CH₃)*; face: (001)-2×2; cover of the other sites: H; at a surface P atom)", "what_changes": "the crystal", "about": "These values are gathered from the members' own records, and the series may have further members that aren't given here. A pair of members is compared in the methods that have both. The methods disagree on it if two put it in opposite orders, each by more than any stated margin, and it's otherwise too close to tell if one is within that margin. Signs are counted likewise. A percentage is null where the mean size is within the margin. Agreement between methods doesn't show that they're right.", "quantities": [{"quantity": "the barrier from the lowest earlier minimum on the surface to the saddle, in eV", "methods_and_checks": ["Plane-wave PAW DFT on slabs in the DFT code, with no zero-point terms. A learned potential proposed the structures, r²SCAN+rVV10 converged them, and any other method is a single point on those. This sort of step hasn't been checked against measurements. Where 17 of our saddles' energies from the gas were set against experiments, mostly for small molecules on silicon and metals, r²SCAN+rVV10 was off by 0.38 eV on average (70% of their mean size), and too low in 16. On the same structures the error was 0.30 eV (55%) in rev-vdW-DF2, 0.28 eV (51%) in RPBE. RPBE has no dispersion term, so can put a state that dispersion binds, as it does a large adsorbed molecule, far too high. The methods' agreement is therefore also counted without it."], "members": [{"member": "GaP", "note": "Its own record lists a doubt.", "r²SCAN+rVV10": 0.53, "HSE06-D3(BJ)": 0.67, "rev-vdW-DF2": 0.54, "RPBE": 0.3, "ωB97M-V": 0.94}, {"member": "InP", "note": "Its value was withheld."}, {"member": "In₀.₅Ga₀.₅P", "note": "Its own record lists a doubt.", "r²SCAN+rVV10": 0.73, "HSE06-D3(BJ)": 0.89, "rev-vdW-DF2": 0.72, "RPBE": 0.64, "ωB97M-V": 1.1}], "agreement": {"margin": 0.03, "all methods but RPBE": {"on_each_member's_sign": {"agree": 2, "disagree": 0}, "on_each_pair's_order": {"agree": 1, "disagree": 0}}, "all methods": {"on_each_member's_sign": {"agree": 2, "disagree": 0}, "on_each_pair's_order": {"agree": 1, "disagree": 0}}, "HSE06-D3(BJ) against r²SCAN+rVV10": {"on_each_member's_sign": {"agree": 2, "disagree": 0}, "on_each_pair's_order": {"agree": 1, "disagree": 0}, "mean_difference": 0.15, "mean_absolute_difference_as_percent_of_the_mean_size": 23.8, "mean_absolute_difference_in_changes_between_members_as_percent_of_their_mean_size": 10.0}, "rev-vdW-DF2 against r²SCAN+rVV10": {"on_each_member's_sign": {"agree": 2, "disagree": 0}, "on_each_pair's_order": {"agree": 1, "disagree": 0}, "mean_difference": 0.0, "mean_absolute_difference_as_percent_of_the_mean_size": 1.6, "mean_absolute_difference_in_changes_between_members_as_percent_of_their_mean_size": 10.0}, "ωB97M-V against r²SCAN+rVV10": {"on_each_member's_sign": {"agree": 2, "disagree": 0}, "on_each_pair's_order": {"agree": 1, "disagree": 0}, "mean_difference": 0.39, "mean_absolute_difference_as_percent_of_the_mean_size": 61.9, "mean_absolute_difference_in_changes_between_members_as_percent_of_their_mean_size": 20.0}, "RPBE against r²SCAN+rVV10": {"on_each_member's_sign": {"agree": 2, "disagree": 0}, "on_each_pair's_order": {"agree": 1, "disagree": 0}, "mean_difference": -0.16, "mean_absolute_difference_as_percent_of_the_mean_size": 25.4, "mean_absolute_difference_in_changes_between_members_as_percent_of_their_mean_size": 70.0}}}, {"quantity": "the largest rise on the whole way from the reactants to the products, any desorption included, in eV", "methods_and_checks": ["Plane-wave PAW DFT on slabs in the DFT code, with no zero-point terms. A learned potential proposed the structures, r²SCAN+rVV10 converged them, and any other method is a single point on those. This sort of step hasn't been checked against measurements. Where 17 of our saddles' energies from the gas were set against experiments, mostly for small molecules on silicon and metals, r²SCAN+rVV10 was off by 0.38 eV on average (70% of their mean size), and too low in 16. On the same structures the error was 0.30 eV (55%) in rev-vdW-DF2, 0.28 eV (51%) in RPBE. RPBE has no dispersion term, so can put a state that dispersion binds, as it does a large adsorbed molecule, far too high. The methods' agreement is therefore also counted without it."], "members": [{"member": "GaP", "note": "Its own record lists a doubt.", "r²SCAN+rVV10": 0.53, "HSE06-D3(BJ)": 0.67, "rev-vdW-DF2": 0.54, "RPBE": 0.45, "ωB97M-V": 0.94}, {"member": "InP", "note": "Its value was withheld."}, {"member": "In₀.₅Ga₀.₅P", "note": "Its own record lists a doubt.", "r²SCAN+rVV10": 0.73, "HSE06-D3(BJ)": 0.89, "rev-vdW-DF2": 0.72, "RPBE": 0.64, "ωB97M-V": 1.1}], "agreement": {"margin": 0.03, "all methods but RPBE": {"on_each_member's_sign": {"agree": 2, "disagree": 0}, "on_each_pair's_order": {"agree": 1, "disagree": 0}}, "all methods": {"on_each_member's_sign": {"agree": 2, "disagree": 0}, "on_each_pair's_order": {"agree": 1, "disagree": 0}}, "HSE06-D3(BJ) against r²SCAN+rVV10": {"on_each_member's_sign": {"agree": 2, "disagree": 0}, "on_each_pair's_order": {"agree": 1, "disagree": 0}, "mean_difference": 0.15, "mean_absolute_difference_as_percent_of_the_mean_size": 23.8, "mean_absolute_difference_in_changes_between_members_as_percent_of_their_mean_size": 10.0}, "rev-vdW-DF2 against r²SCAN+rVV10": {"on_each_member's_sign": {"agree": 2, "disagree": 0}, "on_each_pair's_order": {"agree": 1, "disagree": 0}, "mean_difference": 0.0, "mean_absolute_difference_as_percent_of_the_mean_size": 1.6, "mean_absolute_difference_in_changes_between_members_as_percent_of_their_mean_size": 10.0}, "ωB97M-V against r²SCAN+rVV10": {"on_each_member's_sign": {"agree": 2, "disagree": 0}, "on_each_pair's_order": {"agree": 1, "disagree": 0}, "mean_difference": 0.39, "mean_absolute_difference_as_percent_of_the_mean_size": 61.9, "mean_absolute_difference_in_changes_between_members_as_percent_of_their_mean_size": 20.0}, "RPBE against r²SCAN+rVV10": {"on_each_member's_sign": {"agree": 2, "disagree": 0}, "on_each_pair's_order": {"agree": 1, "disagree": 0}, "mean_difference": -0.085, "mean_absolute_difference_as_percent_of_the_mean_size": 13.5, "mean_absolute_difference_in_changes_between_members_as_percent_of_their_mean_size": 5.0}}}, {"quantity": "the saddle's energy from the gas, in eV", "methods_and_checks": ["Plane-wave PAW DFT on slabs in the DFT code, with no zero-point terms. A learned potential proposed the structures, r²SCAN+rVV10 converged them, and any other method is a single point on those. This sort of step hasn't been checked against measurements. Where 17 of our saddles' energies from the gas were set against experiments, mostly for small molecules on silicon and metals, r²SCAN+rVV10 was off by 0.38 eV on average (70% of their mean size), and too low in 16. On the same structures the error was 0.30 eV (55%) in rev-vdW-DF2, 0.28 eV (51%) in RPBE. RPBE has no dispersion term, so can put a state that dispersion binds, as it does a large adsorbed molecule, far too high. The methods' agreement is therefore also counted without it."], "members": [{"member": "GaP", "note": "Its own record lists a doubt.", "r²SCAN+rVV10": -0.17, "HSE06-D3(BJ)": -0.15, "rev-vdW-DF2": -0.03, "RPBE": 0.45, "ωB97M-V": 0.31}, {"member": "InP", "note": "Its value was withheld."}, {"member": "In₀.₅Ga₀.₅P", "note": "Its own record lists a doubt.", "r²SCAN+rVV10": -0.16, "HSE06-D3(BJ)": -0.12, "rev-vdW-DF2": -0.02, "RPBE": 0.48, "ωB97M-V": 0.38}], "agreement": {"margin": 0.03, "all methods but RPBE": {"on_each_member's_sign": {"agree": 0, "disagree": 2}, "on_each_pair's_order": {"agree": 0, "disagree": 0, "too_close_to_tell": 1}}, "all methods": {"on_each_member's_sign": {"agree": 0, "disagree": 2}, "on_each_pair's_order": {"agree": 0, "disagree": 0, "too_close_to_tell": 1}}, "HSE06-D3(BJ) against r²SCAN+rVV10": {"on_each_member's_sign": {"agree": 2, "disagree": 0}, "on_each_pair's_order": {"agree": 0, "disagree": 0, "too_close_to_tell": 1}, "mean_difference": 0.03, "mean_absolute_difference_as_percent_of_the_mean_size": 18.2, "mean_absolute_difference_in_changes_between_members_as_percent_of_their_mean_size": null}, "rev-vdW-DF2 against r²SCAN+rVV10": {"on_each_member's_sign": {"agree": 0, "disagree": 0, "too_close_to_tell": 2}, "on_each_pair's_order": {"agree": 0, "disagree": 0, "too_close_to_tell": 1}, "mean_difference": 0.14, "mean_absolute_difference_as_percent_of_the_mean_size": 84.8, "mean_absolute_difference_in_changes_between_members_as_percent_of_their_mean_size": null}, "ωB97M-V against r²SCAN+rVV10": {"on_each_member's_sign": {"agree": 0, "disagree": 2}, "on_each_pair's_order": {"agree": 0, "disagree": 0, "too_close_to_tell": 1}, "mean_difference": 0.51, "mean_absolute_difference_as_percent_of_the_mean_size": 309.1, "mean_absolute_difference_in_changes_between_members_as_percent_of_their_mean_size": null}, "RPBE against r²SCAN+rVV10": {"on_each_member's_sign": {"agree": 0, "disagree": 2}, "on_each_pair's_order": {"agree": 0, "disagree": 0, "too_close_to_tell": 1}, "mean_difference": 0.63, "mean_absolute_difference_as_percent_of_the_mean_size": 381.8, "mean_absolute_difference_in_changes_between_members_as_percent_of_their_mean_size": null}}}, {"quantity": "the reaction energy, in eV", "methods_and_checks": ["Plane-wave PAW DFT on slabs in the DFT code, with no zero-point terms. A learned potential proposed the structures, r²SCAN+rVV10 converged them, and any other method is a single point on those. This sort of step hasn't been checked against measurements. Where 17 of our saddles' energies from the gas were set against experiments, mostly for small molecules on silicon and metals, r²SCAN+rVV10 was off by 0.38 eV on average (70% of their mean size), and too low in 16. On the same structures the error was 0.30 eV (55%) in rev-vdW-DF2, 0.28 eV (51%) in RPBE. RPBE has no dispersion term, so can put a state that dispersion binds, as it does a large adsorbed molecule, far too high. The methods' agreement is therefore also counted without it."], "members": [{"member": "GaP", "note": "Its own record lists a doubt.", "r²SCAN+rVV10": -1.32, "HSE06-D3(BJ)": -1.36, "rev-vdW-DF2": -1.01, "RPBE": -0.49, "ωB97M-V": -1.16}, {"member": "InP", "note": "Its own record lists a doubt.", "r²SCAN+rVV10": -1.32, "HSE06-D3(BJ)": -1.33, "rev-vdW-DF2": -0.99, "RPBE": -0.38}, {"member": "In₀.₅Ga₀.₅P", "note": "Its own record lists a doubt.", "r²SCAN+rVV10": -1.48, "HSE06-D3(BJ)": -1.52, "rev-vdW-DF2": -1.14, "RPBE": -0.56, "ωB97M-V": -1.31}], "agreement": {"margin": 0.03, "all methods but RPBE": {"on_each_member's_sign": {"agree": 3, "disagree": 0}, "on_each_pair's_order": {"agree": 2, "disagree": 0, "too_close_to_tell": 1}}, "all methods": {"on_each_member's_sign": {"agree": 3, "disagree": 0}, "on_each_pair's_order": {"agree": 2, "disagree": 0, "too_close_to_tell": 1}}, "HSE06-D3(BJ) against r²SCAN+rVV10": {"on_each_member's_sign": {"agree": 3, "disagree": 0}, "on_each_pair's_order": {"agree": 2, "disagree": 0, "too_close_to_tell": 1}, "mean_difference": -0.03, "mean_absolute_difference_as_percent_of_the_mean_size": 2.2, "mean_absolute_difference_in_changes_between_members_as_percent_of_their_mean_size": 18.8}, "rev-vdW-DF2 against r²SCAN+rVV10": {"on_each_member's_sign": {"agree": 3, "disagree": 0}, "on_each_pair's_order": {"agree": 2, "disagree": 0, "too_close_to_tell": 1}, "mean_difference": 0.327, "mean_absolute_difference_as_percent_of_the_mean_size": 23.8, "mean_absolute_difference_in_changes_between_members_as_percent_of_their_mean_size": 18.8}, "ωB97M-V against r²SCAN+rVV10": {"on_each_member's_sign": {"agree": 2, "disagree": 0}, "on_each_pair's_order": {"agree": 1, "disagree": 0}, "mean_difference": 0.165, "mean_absolute_difference_as_percent_of_the_mean_size": 11.8, "mean_absolute_difference_in_changes_between_members_as_percent_of_their_mean_size": 6.2}, "RPBE against r²SCAN+rVV10": {"on_each_member's_sign": {"agree": 3, "disagree": 0}, "on_each_pair's_order": {"agree": 2, "disagree": 0, "too_close_to_tell": 1}, "mean_difference": 0.897, "mean_absolute_difference_as_percent_of_the_mean_size": 65.3, "mean_absolute_difference_in_changes_between_members_as_percent_of_their_mean_size": 68.8}}}]}